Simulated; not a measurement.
{"formula": "C12H12CdCl2N2O2", "space_group": "P-1", "property": "point defect", "of": {"defect": "Cl vacancy"}, "method": {"name": "DD-RSH-CAM supercell at one k-point, with the atoms held where r²SCAN+rVV10 left them after a search in PBEsol, and corrected for its size", "program": "VASP 6.6.1, with our DFT code for the band gap and the permittivities, and pydefect 0.10.1 for the correction", "known_error": "Seven anion vacancies' levels were 0.2 eV from measured ones on average."}, "notes": ["Charges from +3 to −1 were calculated, in a supercell of 124 atoms whose images lie 10.4 Å apart. There, at one mean-value k-point, away from Γ, VASP relaxed 15 defect structures with PBEsol, and then, with r²SCAN+rVV10, the best at each charge that the defect held. A relaxation stops, often at its first step in the second functional, once it is predicted to gain under 4 meV more in the first or 8 meV in the second, and that gain is counted. One that runs out of steps may have up to 50 meV left. The size correction (after Kumagai and Oba) uses a static permittivity of 3.9 to 5.6 by axis.", "In our tests on nine oxides of Zn, Cd or main-group metals, DD-RSH-CAM's gap was always wider than the measured one, by 0.7 eV on average. So this gap may be too wide, and levels may lie nearer one edge or both than is given.", "The remaining notes are on the crystal's structure and ground state.", "The gap in r²SCAN+rVV10 is typically 20 to 30% too narrow, by our tests."], "caution": "Some of these results are doubtful; see the notes after them.", "values": {"host_band_gap_eV": 4.96, "stable_charges": null, "transition_levels": [{"charges": "+1/-1", "above_valence_band_eV": null, "below_conduction_band_eV": null}]}, "structure": {"cell": {"a": 3.853, "b": 7.893, "c": 9.94, "alpha": 84.09, "beta": 82.65, "gamma": 83.68}, "sites": [["N", "2i", 0.0152, 0.2154, 0.8044], ["H", "2i", 0.0288, 0.6018, 0.0533], ["H", "2i", 0.0793, 0.9075, 0.6972], ["H", "2i", 0.1955, 0.5969, 0.766], ["H", "2i", 0.184, 0.41, 0.3173], ["H", "2i", 0.4068, 0.6062, 0.1332], ["H", "2i", 0.3437, 0.7023, 0.5309], ["Cd", "1a", 0, 0, 0], ["C", "2i", 0.0201, 0.5129, 0.7345], ["C", "2i", 0.1206, 0.6152, 0.1507], ["C", "2i", 0.1922, 0.2409, 0.6866], ["C", "2i", 0.2687, 0.9464, 0.6127], ["C", "2i", 0.3564, 0.1147, 0.5943], ["C", "2i", 0.4128, 0.8327, 0.519], ["O", "2i", 0.2223, 0.4048, 0.6365], ["Cl", "2i", 0.4186, 0.178, 0.1001]], "relaxed_in": "r²SCAN+rVV10", "starting_structure": "a measured one from the Crystallography Open Database"}, "ground_state": {"method": "r²SCAN+rVV10", "program": "our DFT code", "energy_above_hull_meV_per_atom": 215, "magnetic_order": "none"}, "notes_on_the_results": {"notes": ["VASP then ran DD-RSH-CAM on two of the defect's structures and on the perfect cell, with the atoms held. Those are the states that were stable in r²SCAN or might become so, and the hybrid hasn't tested any other charge. The valence-band top is the perfect cell's highest level, moved by r²SCAN's step from its k-point to the true top, and the gap of 5.0 eV is DD-RSH-CAM's by our DFT code. DD-RSH-CAM's share of exact exchange falls from 100% at short range to 31% at long range, which is the inverse of the crystal's electronic permittivity, and is half way between at 0.4 Å.", "The study in r²SCAN has these doubts. At a charge of −1, but for the move of the conduction-band bottom to HSE06's, electrons are bound hardly more deeply than in the perfect crystal, if at all, and may lie on the host. So that charge isn't counted. Whether a charge more negative than +1 is stable isn't known, since that turns on an energy that this method can't give. The hybrid ran only on its structures, so a level beside a charge of −1 isn't settled here either.", "As the Fermi level rises through the gap, the defect's charge seems to go from +1 to −1. (+1/−1) isn't settled: at a charge of 0, no state was found that holds its electron, but with a calculated band mass of 1.9 free-electron masses that would be bound too tightly for a hydrogen-like model. Whatever that state's energy, the charges +1 and −1 cross 4.22 eV above the valence-band top and 0.75 eV below the conduction-band bottom, so the donor level is at least that deep. The charge of −1 may not be stable at all, since the state at a charge of 0 may lie lower.", "Counting from the valence-band top, the study from r²SCAN+rVV10's energies, in HSE06's gap of 3.6 eV, has (+1/−1) unsettled at 3.27 eV. Not all of that study's levels are settled.", "At a charge of +1, its 2 nearest Cd (at first 2.60 to 2.65 Å away) move about 0.3 Å outwards, and its 8 nearest H (at first 2.69 to 3.05 Å away) move about 0.05 Å inwards. At a charge of −1, its 2 nearest Cd (at first 2.60 to 2.65 Å away) move by 0.4 to 0.9 Å inwards, and its 8 nearest H (at first 2.69 to 3.05 Å away) move by up to 0.1 Å outwards and 0.1 Å inwards."]}, "run_times": {"this_property": ["Our DFT code, r²SCAN DFPT permittivity and Born charges with their ground state (31 atoms, 36 k-points, further k-points of its own for the field's response): 38 s on 16 vCPUs (Intel Xeon).", "Our DFT code, RPA@r²SCAN dielectric matrix at one q-point with its ground state (31 atoms, 2 k-points, 1,238 empty bands, 150 eV screening cutoff): 28 s on 16 vCPUs (Intel Xeon).", "Our DFT code, DD-RSH-CAM single point (31 atoms, 36 k-points): 3.5 min on 16 vCPUs (Intel Xeon).", "Our DFT code, DD-RSH-CAM's screened stand-in single point with band energies (31 atoms, 36 k-points, bands at 2 k-points): 3.4 min on 16 vCPUs (Intel Xeon).", "Our DFT code, r²SCAN single point, 2 runs (31 atoms): 6 s (36 k-points) and 13 s (144 k-points) on 16 vCPUs (AMD EPYC).", "Our DFT code, r²SCAN single point with band energies, 3 runs (31 atoms, 36 k-points): from 7 s (bands at 15 k-points) to 15 s (bands at 129 k-points) on 16 vCPUs (AMD EPYC), summing to 31 s.", "Our DFT code, HSE06 single point with band energies (31 atoms, 36 k-points, bands at 2 k-points): 2.0 min on 16 vCPUs (AMD EPYC).", "Our DFT code, r²SCAN single point with band energies (31 atoms, 64 k-points, bands at 4 k-points): 9 s on 16 vCPUs (AMD EPYC).", "Our DFT code, r²SCAN DFPT Γ-point phonons, permittivity and Born charges with their ground state (31 atoms, 36 k-points, further k-points of its own for the field's response): 54 s on 16 vCPUs (AMD EPYC).", "pydefect, finite-size charge corrections, 16 runs: 2 to 3 s each on 4 vCPUs (AMD EPYC), summing to 35 s.", "Its runs, timed or not, include those on the perfect crystal, and the semilocal search for the defect's structures."]}}